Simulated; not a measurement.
{"formula": "YMgPdGa", "space_group": "F-43m", "property": "band gap", "method": {"name": "HSE06, without phonons or spin–orbit coupling", "program": "dft", "known_error": "In our tests HSE06 closed several narrow gaps, of up to 0.3 eV, and an optical one of 0.75 eV. A zero can also be false where the real crystal has a lower symmetry."}, "structure": {"cell": {"a": 6.781}, "sites": [["Y", "4a", 0, 0, 0], ["Mg", "4b", 0.5, 0.5, 0.5], ["Pd", "4c", 0.25, 0.25, 0.25], ["Ga", "4d", 0.75, 0.75, 0.75]], "relaxed_in": "r²SCAN", "starting_structure": "a calculated one from the Alexandria database"}, "values": {"band_gap_eV": 0.0}, "ground_state": {"method": "r²SCAN", "program": "dft", "energy_above_hull_meV_per_atom": 97, "band_gap_eV": 0.0, "magnetic_order": "none"}, "run_times": {"this_property": ["HSE06 single point with band energies (4 atoms, 6×6×6 k-mesh, bands at 5 k-points): 17 s on 16 vCPUs (Intel Xeon)."]}}